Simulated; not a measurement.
{"formula": "CaFeGe", "space_group": "P4/nmm", "property": "electric field gradients and quadrupole couplings", "method": {"name": "r²SCAN", "program": "dft", "known_error": "In our tests on 74 crystals, none a known magnet or with a U, 83 quadrupole couplings lay typically 10% from the measured ones, but small ones can be far off, and in four salts with nearly degenerate d orbitals Fe's Mössbauer splittings were mostly 1.6 to 3 times too large."}, "notes": ["The gradients are for atoms at rest. Vzz is the tensor's principal value of largest size. A coupling is the size of eQVzz/h, for the isotope's tabulated quadrupole moment Q (Stone, IAEA, INDC(NDS)-0833, 2021).", "The gradients are those of the magnetic state, whose order, uneven filling of the orbitals or slight distortion can give a site a gradient or an asymmetry that the structure's symmetry forbids. Where it makes a site's atoms differ, the largest is given. An NQR line leaves out the hyperfine field of that order, which would split it.", "The remaining notes are on the crystal's structure and ground state.", "r²SCAN puts the magnetic metals Cr, Fe and Co too low in energy beside many of their compounds, so one that has been made can seem unstable, most of all where that element is among its competing phases.", "r²SCAN can give a metal moments that are too large, or that the real one lacks, and can choose the wrong order."], "caution": "Some of these results are doubtful; see the notes after them.", "values": {"sites": {"Ca": {"Vzz_1e21_V_per_m2": 0.35, "asymmetry": 0.88, "Vzz_axis": "along c (towards a neighbouring Ge)", "isotope": "43Ca", "quadrupole_coupling_size_MHz": 0.35, "highest_NQR_line_MHz": 0.069}, "Fe": {"Vzz_1e21_V_per_m2": 0.48, "asymmetry": 0.81}, "Ge": {"Vzz_1e21_V_per_m2": 0.98, "asymmetry": 0.95, "isotope": "73Ge", "quadrupole_coupling_size_MHz": 4.66, "highest_NQR_line_MHz": 0.718}}}, "structure": {"origin_choice": 2, "cell": {"a": 4.167, "c": 6.937}, "sites": [["Ca", "2c", 0.25, 0.25, 0.3274], ["Fe", "2a", 0.75, 0.25, 0], ["Ge", "2c", 0.25, 0.25, 0.7945]], "relaxed_in": "r²SCAN", "starting_structure": "a calculated one from the Alexandria database"}, "ground_state": {"method": "r²SCAN", "program": "dft", "energy_above_hull_meV_per_atom": 99, "magnetic_order": "antiferromagnetic"}, "notes_on_the_results": {"notes": ["At Fe and Ge, a coarser mesh of k-points may change the gradient by up to a quarter, or by 0.04 × 10²¹ V/m² where it is small.", "Where the asymmetry is near 1, Vzz's sign and axis say little.", "The remaining notes are on the crystal's structure and ground state.", "In its magnetic order, a distortion strains the crystal by up to 1.4%, which is averaged out in the structure that is given."]}, "run_times": {"this_property": ["r²SCAN single point with electric field gradients, 2 runs (12 atoms, spin-polarised): 36 s (432 k-points) and 57 s (864 k-points) on 16 vCPUs (AMD EPYC)."]}}